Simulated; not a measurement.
{"formula": "Mg3Mn2Al18", "space_group": "Fd-3m", "property": "relaxed structure and formation energy", "method": {"name": "r²SCAN", "program": "dft", "known_error": "On magnetic metals in our tests, it missed measured formation enthalpies by 0.08 eV per atom and volumes by 2% on average. Its competing phases and elements may have used one too. Put on one zero, their energies agreed within 0.13 meV per atom in nine of ten, but about one magnetic run in fifty ended in another state."}, "notes": ["A learned potential took the relaxation's first steps, and DFT finished it. No distortion of lower symmetry was looked for, except any that an order of spins or orbitals brings, so the crystal may be unstable against one.", "The hull is built from a list of measured and predicted phases of these elements, in the same method. Most of those were relaxed by a learned potential and then loosely by DFT, which in a few left the potential's cell as it was.", "In our tests the cohesive energies of 22 transition metals missed by 0.4 eV per atom on average, and a compound carries its elements' errors in proportion.", "The states at the Fermi level are averaged over about 0.1 eV.", "A label such as Mg1 counts that element's sites, in the structure's order.", "The formation energy is relative to hcp Mg, antiferromagnetic δ-Mn (lower in r²SCAN than its usual form) and fcc Al.", "Our list of phases has no other structure of this formula, so none was compared.", "r²SCAN can give a metal moments that are too large, or that the real one lacks, and can choose the wrong order."], "structure": {"origin_choice": 2, "cell": {"a": 14.394}, "sites": [["Mg", "8a", 0.125, 0.125, 0.125], ["Mg", "16c", 0, 0, 0], ["Mn", "16d", 0.5, 0.5, 0.5], ["Al", "48f", 0.488, 0.125, 0.125], ["Al", "96g", 0.0582, 0.0582, 0.326]], "relaxed_in": "r²SCAN", "before_relaxation": {"source": "a calculated one from the Materials Project", "space_group": "Fd-3m", "origin_choice": 2, "cell": {"a": 14.419}, "sites": [["Mg", "8a", 0.125, 0.125, 0.125], ["Mg", "16c", 0, 0, 0], ["Mn", "16d", 0.5, 0.5, 0.5], ["Al", "48f", 0.4876, 0.125, 0.125], ["Al", "96g", 0.0579, 0.0579, 0.3257]]}}, "values": {"formation_energy_eV_per_atom": -0.093, "energy_above_hull_meV_per_atom": 0, "cohesive_energy_eV_per_atom": 3.41, "band_gap_eV": 0.0, "states_at_fermi_level_per_eV_per_atom": 0.37, "unenhanced_sommerfeld_coefficient_mJ_per_K2_per_mol_of_atoms": 0.86, "density_g_per_cm3": 2.98, "volume_Å3_per_atom": 16.21, "magnetic_order": "ferromagnetic", "kind_of_order_is_decided_in_this_method": true, "net_moment_μB_per_formula_unit": 3.94, "dimensions_of_bonding": 3, "is_polar": false, "nearest_neighbours_Å": {"Mn–Al": 2.55, "Al–Al": 2.7, "Mg–Al": 3.09, "Mg–Mg": 3.12}, "neighbours": {"Mg1": "4 Mg at 3.12 Å and 12 Al at 3.20 Å", "Mg2": "12 Al at 3.09 Å and 2 Mg at 3.12 Å", "Mn": "12 Al (6 at 2.55 and 6 at 2.77 Å) [icosahedron]", "Al1": "2 Mn at 2.55 Å and 10 Al (2 at 2.70, 4 at 2.79 and 4 at 2.81 Å)", "Al2": "8 Al at 2.70 to 2.89 Å, 1 Mn at 2.77 Å and 3 Mg (2 at 3.09 and 1 at 3.20 Å)"}, "lowest_mixture_of_other_formulas": [{"formula": "MgAl2", "space_group": "P6_3/mmc", "share_of_atoms": 0.391, "formation_energy_eV_per_atom": -0.012, "structure_is_from": "the Materials Project"}, {"formula": "Mn3Al10", "space_group": "P6_3/mmc", "share_of_atoms": 0.377, "formation_energy_eV_per_atom": -0.214, "structure_is_from": "the Materials Project"}, {"formula": "Al", "share_of_atoms": 0.232}], "energy_above_that_mixture_meV_per_atom": -8}, "notes_on_the_results": {"notes": ["The relaxed crystal is itself among the listed phases, one from the Materials Project, and the Materials Project or the COD lists a sample in its space group."]}, "run_times": {"relaxation_and_ground_state": ["The learned potential PET-OMat, first guess at the structure, which DFT may not use (46 atoms): 13 s on 4 vCPUs (AMD EPYC).", "r²SCAN single point (46 atoms, 16 k-points, spin-polarised): 40 s on 4 vCPUs (Intel Xeon).", "r²SCAN single point, 12 runs: from 7 s (46 atoms, 4×4×4 k-mesh, light settings) to 1.8 min (92 atoms, 64 k-points, spin-polarised) on 16 vCPUs (AMD EPYC), summing to 7.2 min.", "r²SCAN relaxation, 3 runs (spin-polarised): from 20 s (46 atoms, 4×4×4 k-mesh, 4 steps) to 2.1 min (92 atoms, 36 k-points, 5 steps) on 16 vCPUs (AMD EPYC), summing to 4.0 min.", "r²SCAN relaxation (92 atoms, 36 k-points, spin-polarised, 4 steps): 16 min on 32 vCPUs (AMD EPYC).", "r²SCAN single point, 2 runs (92 atoms, 64 k-points, spin-polarised): 17 to 23 min each on 32 vCPUs (AMD EPYC).", "r²SCAN single point with band energies (46 atoms, 128 k-points, bands at 32 k-points, spin-polarised): 31 s on 16 vCPUs (AMD EPYC).", "Together these used 33 vCPU-hours."]}}